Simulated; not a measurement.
{"formula": "SrMgTe2", "space_group": "R-3m", "property": "dielectric response", "method": {"name": "r²SCAN perturbation theory for the field, and r²SCAN+rVV10 finite displacements for the vibrations, at 0 K", "program": "our DFT code", "known_error": "In our tests against measurements, in r²SCAN, electronic permittivities of main-group and closed-shell compounds were typically 4% too high (65 crystals), and static ones under 20 were 4% off (85, mostly measured at room temperature)."}, "notes": ["The indices and the reflectance, at normal incidence, hold well below the gap and above the vibrations, and the polarisability is by Clausius and Mossotti's relation. A single permittivity is a mean over directions, and the single index and the reflectance follow from the mean electronic permittivity. The principal indices are listed lowest first, and the birefringence is their spread.", "Tensors have x along a and y in the plane of a and b, and a Born tensor is that of the atom at its site's listed position, with a row for each direction of the field.", "The listed frequencies are harmonic, at Γ and transverse, with each degenerate set given once. Stability away from Γ wasn't calculated.", "The values leave out spin–orbit coupling.", "The remaining notes are on the crystal's structure and ground state.", "The gap in r²SCAN+rVV10 is typically 20 to 30% too narrow, by our tests.", "With spin–orbit coupling a gap in r²SCAN+rVV10 is usually too narrow, so it needn't be nearer the real one than the gap without."], "values": {"static_permittivity": 14.5, "electronic_permittivity": 6.35, "ionic_permittivity": 8.1, "refractive_index": 2.52, "principal_refractive_indices": [2.514, 2.514, 2.534], "birefringence": 0.02, "reflectance_below_the_gap": 0.187, "electronic_polarisability_Å3_per_formula_unit": 19.1, "static_permittivity_tensor": [[14.6, 0, 0], [0, 14.6, 0], [0, 0, 14.1]], "electronic_permittivity_tensor": [[6.32, 0, 0], [0, 6.32, 0], [0, 0, 6.42]], "born_charges_e": [{"site": "Sr", "mean": 2.44, "tensor": [[2.27, 0, 0], [0, 2.27, 0], [0, 0, 2.77]]}, {"site": "Mg", "mean": 2.54, "tensor": [[2.69, 0, 0], [0, 2.69, 0], [0, 0, 2.23]]}, {"site": "Te", "mean": -2.49, "tensor": [[-2.48, 0, 0], [0, -2.48, 0], [0, 0, -2.5]]}], "infrared_active_frequencies_cm-1": [108, 127, 149, 220], "permittivity_that_each_adds": [0.44, 2.27, 5.09, 0.3], "other_optical_frequencies_cm-1": [83, 121], "highest_polar_longitudinal_frequency_cm-1": 244}, "structure": {"cell": {"a": 4.443, "c": 21.936}, "sites": [["Sr", "3a", 0, 0, 0], ["Mg", "3b", 0, 0, 0.5], ["Te", "6c", 0, 0, 0.2395]], "relaxed_in": "r²SCAN+rVV10", "starting_structure": "a calculated one from the Alexandria database"}, "ground_state": {"method": "r²SCAN+rVV10", "program": "our DFT code", "energy_above_hull_meV_per_atom": 57, "magnetic_order": "none"}, "repeats": [{"of": "the dielectric response", "report": ["VASP calculated the response to a field from finite fields, and the vibrations at Γ from displacements in r²SCAN+rVV10, for the crystal as our DFT code relaxed it.", "Electronic permittivity ε∞, with the ions held: 6.31 in the plane of a and b and 6.49 along c, with a mean of 6.37. Well below the gap and above the vibrations, the mean gives a refractive index of 2.524, and the birefringence is 0.034, with the higher index for a field along c.", "Born charges in e, as means over directions: Sr +2.43 (principal values +2.27, +2.27 and +2.76), Mg +2.53 (principal values +2.23, +2.67 and +2.67), Te −2.48.", "Static permittivity, with the ions free and the cell held: 14.6 in the plane of a and b and 14.2 along c, with a mean of 14.5. Of the 8.08 that the ions add to the mean, 5.09 comes from the vibration at 149 cm⁻¹ (kinetic energy 81% Mg and 15% Te) and 2.27 from that at 127 cm⁻¹ (62% Sr and 30% Te). The lowest vibration that adds 0.1 or more is at 108 cm⁻¹ (72% Sr, 15% Te and 12% Mg), and adds 0.42. The polar vibrations' mean frequency, weighted by what each adds and taken over inverse squares, is 140 cm⁻¹.", "Optical vibrations at Γ, without the longitudinal shift, in cm⁻¹: 83 (×2), 108* (×2), 121, 127*, 149* (×2), 220*. Those marked * are infrared-active. The lowest one's kinetic energy is 100% Te, and the highest one's 86% Mg and 14% Sr. With the field that a long polar wave brings, the highest frequency in any direction is 244 cm⁻¹, and that vibration's kinetic energy is 93% Mg.", "VASP's response to a field is on a fixed k-mesh, and unlike our DFT code's has no test of its own error. We set its finite fields up to 2.5 times as strong as those from which VASP warns of tunnelling."]}], "notes_on_the_results": {"notes": ["Of the 8.10 that the ions add to the mean permittivity, 5.09 comes from the vibration at 149 cm⁻¹ (kinetic energy 81% Mg and 15% Te) and 2.27 from that at 127 cm⁻¹ (63% Sr and 30% Te). The lowest vibration that adds 0.1 or more is at 108 cm⁻¹ (73% Sr, 15% Te and 12% Mg), and adds 0.44. The polar vibrations' mean frequency, weighted by what each adds and taken over inverse squares, is 140 cm⁻¹.", "The lowest optical vibration's kinetic energy is 100% Te, and the highest one's 86% Mg and 13% Sr.", "The structure's symmetry forbids piezoelectricity."]}, "run_times": {"this_property": ["Our DFT code, r²SCAN+rVV10 finite-difference Γ-point phonons with their ground state (4 atoms, 108 k-points): 13 s on 16 vCPUs (Intel Xeon).", "Our DFT code, r²SCAN DFPT permittivity and Born charges with their ground state (4 atoms, 108 k-points, 256-point k-mesh for the density and further k-points of its own for the field's response): 35 s on 4 vCPUs (Intel Xeon).", "Together these used 5.8 vCPU-minutes."]}}